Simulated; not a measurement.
{"material": "amorphous Ca₀.₆Ti₀.₄O₁.₄ on GaN", "family": "amorphous insulators on GaN and silicon carbide", "design": {"channel": "GaN", "host": "Ca", "guest": "Ti", "share": 0.4, "nitrogen": 0}, "what": "one cell of amorphous Ca₀.₆Ti₀.₄O₁.₄", "formula": "Ca27Ti18O63", "method": "Quenched from the melt with the learned potential PET-MAD, which also gave the vibrations, and relaxed with its cell in r²SCAN (our DFT code). The gap with vibrations is from one snapshot, so its difference from the gap at rest is noisy. A gap is at Γ. It passes over one filled level for every 20 anions, and up to as many empty ones that are spread over fewer than ten atoms. The optical permittivity is from r²SCAN in VASP.", "check_against_measurements": {"summary": "Barriers for holes were compared with 18 photoemission values from three groups, mostly of simple oxides on GaN. A change of insulator within one group's values was 0.63 eV off, against 1.03 eV for predicting no change, but among the metal oxides alone it was hardly better than predicting no change. Barriers for electrons failed the same check (1.6 eV off, no better than no change), and oxynitrides, the interface's own dipole and the other properties are unchecked.", "properties": {"barrier for holes": {"bar": "missed, with an error in a change of 0.63 eV, where 0.5 was allowed and predicting no change gives 1.03", "least_change_taken_as_resolved": "0.65 eV"}}, "failed": {"barrier for electrons": "an error in a change of 1.63 eV, against a bar of 0.50 and 1.60 for predicting no change"}}, "known_limit": "Against 12 measured cases on GaN and SiC, ten of this method's conduction edges were within about 0.8 eV, as often high as low. MgO's was about 3 eV too low, and that of an oxide of Al and Ti 1.5 eV too high. So a change in the barrier for electrons between insulators was no better than predicting none.", "caveats": ["By our own rule, a cell is partly crystallised if its cations' strongest Bragg peak is over half a perfect crystal's. Glassy ones have 0.15 to 0.4 of it, and some lie between.", "The hybrid's gaps of these glasses can miss those of real films by about 2 eV either way. Silica's is 9.9 eV against a measured 8.9 (Afanas'ev and Stesmans, 2000), and MgO's barriers on GaN are 2.3 eV for holes and 0.1 for electrons, against a measured 1.2 and 2.8 (Supardan and colleagues, 2019)."], "quench_ps": 13.8, "partly_crystallised": false, "density_g_cm3": 3.062, "optical_permittivity_zz": 3.422, "gap_ev": {"r2scan": 3.501, "hse06": 4.711, "dielectric_dependent_pbe0": 5.888, "dielectric_dependent_pbe0_with_vibrations": 5.66}, "cations": {"Ca": {"anions_around": 5.741, "median_bond_angstrom": 2.371}, "Ti": {"anions_around": 4.556, "median_bond_angstrom": 1.847}}, "largest_force_left_ev_angstrom": 0.048, "structure_from_learned_potential": {"lattice_angstrom": [[11.749, 0.0, 0.0], [0.0, 11.749, 0.0], [0.0, 0.0, 11.749]], "sites_fractional": [["Ti", 0.6638, 0.3489, 0.6581], ["O", 0.4148, 0.4196, 0.678], ["O", 0.0396, 0.2177, 0.5569], ["Ca", 0.3209, 0.7363, 0.0952], ["Ca", 0.1586, 0.9016, 0.2892], ["Ti", 0.8192, 0.5136, 0.4913], ["O", 0.5343, 0.6217, 0.6185], ["Ca", 0.5026, 0.4947, 0.2062], ["Ca", 0.6844, 0.6406, 0.7418], ["O", 0.0189, 0.1326, 0.1059], ["Ca", 0.1061, 0.2242, 0.7433], ["O", 0.5542, 0.2449, 0.6322], ["Ti", 0.464, 0.4727, 0.8337], ["Ca", 0.3779, 0.7095, 0.6801], ["Ca", 0.3241, 0.6509, 0.3863], ["Ca", 0.9787, 0.9402, 0.7226], ["Ti", 0.038, 0.6093, 0.3429], ["Ti", 0.4116, 0.8988, 0.4147], ["Ca", 0.9128, 0.3715, 0.2013], ["O", 0.4123, 0.8812, 0.0161], ["O", 0.3169, 0.5673, 0.1966], ["O", 0.7854, 0.263, 0.6748], ["O", 0.5181, 0.6909, 0.143], ["Ca", 0.8642, 0.1822, 0.5091], ["O", 0.3596, 0.3609, 0.2828], ["O", 0.5665, 0.253, 0.3798], ["Ca", 0.2792, 0.9993, 0.9581], ["O", 0.7362, 0.6201, 0.0588], ["O", 0.1429, 0.0857, 0.3239], ["O", 0.2242, 0.1908, 0.9125], ["O", 0.8937, 0.4121, 0.0263], ["O", 0.6233, 0.447, 0.7815], ["O", 0.4599, 0.0986, 0.8953], ["O", 0.0841, 0.621, 0.7462], ["Ca", 0.7602, 0.0493, 0.175], ["O", 0.8338, 0.032, 0.9933], ["O", 0.5004, 0.5612, 0.3938], ["O", 0.6702, 0.2308, 0.9399], ["O", 0.1026, 0.3177, 0.2608], ["Ca", 0.4472, 0.1747, 0.2472], ["O", 0.5385, 0.5153, 0.9811], ["Ti", 0.5455, 0.1707, 0.0025], ["O", 0.9414, 0.5794, 0.2283], ["Ti", 0.5946, 0.6578, 0.0155], ["Ca", 0.7698, 0.1286, 0.8139], ["Ti", 0.1337, 0.1759, 0.2035], ["O", 0.0484, 0.9312, 0.9122], ["Ti", 0.3023, 0.2766, 0.0099], ["O", 0.7912, 0.1966, 0.3104], ["Ca", 0.1246, 0.7404, 0.57], ["O", 0.4997, 0.004, 0.3383], ["O", 0.9378, 0.7871, 0.0869], ["Ca", 0.5262, 0.8931, 0.1719], ["O", 0.964, 0.1288, 0.8298], ["O", 0.6767, 0.4116, 0.5095], ["Ti", 0.7072, 0.9105, 0.6352], ["O", 0.864, 0.3815, 0.4096], ["O", 0.3368, 0.8352, 0.2927], ["O", 0.7834, 0.9351, 0.7724], ["O", 0.2629, 0.5916, 0.5692], ["O", 0.7136, 0.8678, 0.1495], ["O", 0.3146, 0.821, 0.5328], ["Ca", 0.788, 0.8374, 0.96], ["O", 0.5794, 0.0823, 0.1225], ["O", 0.1758, 0.8814, 0.1036], ["O", 0.3623, 0.0301, 0.5054], ["O", 0.2183, 0.3946, 0.0646], ["O", 0.2607, 0.3457, 0.5151], ["Ca", 0.7123, 0.4097, 0.9978], ["Ca", 0.3993, 0.2158, 0.7498], ["Ca", 0.0659, 0.3777, 0.4589], ["Ti", 0.9385, 0.6456, 0.7188], ["O", 0.9784, 0.5633, 0.4796], ["O", 0.3271, 0.8881, 0.7662], ["Ca", 0.5663, 0.0914, 0.5086], ["Ti", 0.2794, 0.9602, 0.6361], ["O", 0.3677, 0.5909, 0.8352], ["Ca", 0.2064, 0.1541, 0.4959], ["O", 0.5249, 0.7909, 0.4303], ["Ca", 0.7803, 0.7095, 0.2261], ["O", 0.131, 0.9366, 0.6065], ["O", 0.4574, 0.2757, 0.0772], ["O", 0.6986, 0.7628, 0.5882], ["Ca", 0.1884, 0.5252, 0.8856], ["Ti", 0.2428, 0.4356, 0.2241], ["O", 0.8281, 0.5379, 0.6463], ["Ca", 0.4661, 0.3885, 0.4778], ["O", 0.6888, 0.3969, 0.217], ["O", 0.864, 0.6771, 0.8502], ["Ti", 0.9766, 0.0654, 0.9674], ["O", 0.7389, 0.618, 0.4105], ["O", 0.7557, 0.0242, 0.5402], ["O", 0.2722, 0.1601, 0.133], ["O", 0.0973, 0.7464, 0.3718], ["Ti", 0.7047, 0.319, 0.3465], ["O", 0.613, 0.7531, 0.8919], ["O", 0.3835, 0.3556, 0.8892], ["O", 0.1615, 0.5156, 0.3427], ["Ca", 0.5027, 0.9108, 0.8484], ["Ti", 0.2692, 0.448, 0.6301], ["Ca", 0.9309, 0.5911, 0.0212], ["O", 0.5642, 0.9579, 0.663], ["O", 0.1306, 0.6709, 0.9992], ["O", 0.1731, 0.4011, 0.7383], ["Ti", 0.0703, 0.8102, 0.02], ["O", 0.9479, 0.7741, 0.6403], ["O", 0.2564, 0.113, 0.682], ["Ti", 0.5928, 0.664, 0.4848]]}, "structure_after_r2scan": {"lattice_angstrom": [[11.933, -0.078, -0.221], [-0.078, 11.85, -0.192], [-0.221, -0.192, 11.329]], "sites_fractional": [["Ti", 0.6791, 0.3506, 0.6621], ["O", 0.4368, 0.3939, 0.6724], ["O", 0.0524, 0.2228, 0.5574], ["Ca", 0.3134, 0.7473, 0.1157], ["Ca", 0.1848, 0.9142, 0.3336], ["Ti", 0.8221, 0.5118, 0.4846], ["O", 0.5333, 0.6208, 0.6013], ["Ca", 0.4825, 0.4836, 0.1887], ["Ca", 0.676, 0.6375, 0.7399], ["O", 0.0059, 0.1489, 0.0945], ["Ca", 0.117, 0.2233, 0.7466], ["O", 0.5962, 0.2217, 0.6442], ["Ti", 0.4673, 0.4493, 0.8332], ["Ca", 0.3981, 0.7087, 0.7007], ["Ca", 0.3235, 0.6542, 0.3952], ["Ca", 0.97, 0.9528, 0.6835], ["Ti", 0.0409, 0.6171, 0.3479], ["Ti", 0.432, 0.902, 0.4335], ["Ca", 0.9215, 0.3884, 0.1929], ["O", 0.4046, 0.8877, 0.0347], ["O", 0.3068, 0.5679, 0.1949], ["O", 0.808, 0.2867, 0.6899], ["O", 0.5106, 0.6875, 0.1374], ["Ca", 0.8778, 0.1928, 0.5285], ["O", 0.3515, 0.3666, 0.2862], ["O", 0.5621, 0.2671, 0.3685], ["Ca", 0.2725, 0.9955, 0.9586], ["O", 0.7304, 0.6353, 0.0466], ["O", 0.1205, 0.0921, 0.3217], ["O", 0.2103, 0.1797, 0.9168], ["O", 0.8987, 0.4294, 0.0126], ["O", 0.6306, 0.4463, 0.7881], ["O", 0.4501, 0.0979, 0.9035], ["O", 0.064, 0.6165, 0.7566], ["Ca", 0.763, 0.0591, 0.165], ["O", 0.8361, 0.0286, 0.9757], ["O", 0.5025, 0.5613, 0.3751], ["O", 0.6652, 0.2279, 0.9359], ["O", 0.1037, 0.322, 0.2581], ["Ca", 0.4376, 0.1692, 0.2494], ["O", 0.5354, 0.4978, 0.9892], ["Ti", 0.5434, 0.1765, 0.0075], ["O", 0.9416, 0.5919, 0.2262], ["Ti", 0.5816, 0.6474, 0.0101], ["Ca", 0.7595, 0.1268, 0.7991], ["Ti", 0.1256, 0.1778, 0.1992], ["O", 0.0562, 0.9359, 0.9162], ["Ti", 0.3013, 0.2679, 0.0076], ["O", 0.7642, 0.167, 0.3552], ["Ca", 0.1312, 0.7276, 0.5931], ["O", 0.5006, 0.0126, 0.3468], ["O", 0.9323, 0.7969, 0.09], ["Ca", 0.5306, 0.8876, 0.1902], ["O", 0.9612, 0.1201, 0.8063], ["O", 0.6846, 0.4057, 0.5049], ["Ti", 0.6785, 0.9121, 0.6403], ["O", 0.8689, 0.3757, 0.4058], ["O", 0.3529, 0.8279, 0.3056], ["O", 0.6808, 0.9354, 0.8005], ["O", 0.2697, 0.5895, 0.5839], ["O", 0.714, 0.8787, 0.1505], ["O", 0.3387, 0.8134, 0.546], ["Ca", 0.7775, 0.8414, 0.9635], ["O", 0.5803, 0.0845, 0.1243], ["O", 0.1709, 0.8897, 0.1317], ["O", 0.3158, 0.0094, 0.4692], ["O", 0.2231, 0.3912, 0.0543], ["O", 0.2683, 0.3554, 0.5182], ["Ca", 0.7192, 0.4079, 0.9859], ["Ca", 0.4291, 0.1967, 0.7341], ["Ca", 0.0761, 0.3898, 0.4743], ["Ti", 0.9263, 0.6551, 0.7141], ["O", 0.9782, 0.5668, 0.4842], ["O", 0.3331, 0.8931, 0.7717], ["Ca", 0.6159, 0.1046, 0.4761], ["Ti", 0.2803, 0.9553, 0.6311], ["O", 0.3562, 0.5513, 0.8151], ["Ca", 0.2136, 0.1679, 0.4884], ["O", 0.5519, 0.7907, 0.4027], ["Ca", 0.7865, 0.7223, 0.224], ["O", 0.1351, 0.9226, 0.608], ["O", 0.455, 0.2771, 0.0895], ["O", 0.6993, 0.7685, 0.599], ["Ca", 0.1771, 0.5276, 0.8922], ["Ti", 0.2356, 0.436, 0.2237], ["O", 0.8195, 0.5428, 0.6434], ["Ca", 0.4675, 0.4019, 0.4694], ["O", 0.7191, 0.3621, 0.2005], ["O", 0.8487, 0.6971, 0.8425], ["Ti", 0.9767, 0.0669, 0.9529], ["O", 0.7418, 0.6139, 0.4017], ["O", 0.786, 0.0235, 0.6011], ["O", 0.2669, 0.1618, 0.1383], ["O", 0.1126, 0.747, 0.3858], ["Ti", 0.7092, 0.3105, 0.3457], ["O", 0.56, 0.7242, 0.8728], ["O", 0.3943, 0.327, 0.8826], ["O", 0.1565, 0.5196, 0.3453], ["Ca", 0.5008, 0.9126, 0.8764], ["Ti", 0.2867, 0.4505, 0.6478], ["Ca", 0.9257, 0.6077, 0.0109], ["O", 0.5415, 0.9584, 0.5827], ["O", 0.1276, 0.6857, 0.0049], ["O", 0.1753, 0.4032, 0.7357], ["Ti", 0.0682, 0.8228, 0.035], ["O", 0.9519, 0.7764, 0.6321], ["O", 0.2703, 0.111, 0.6721], ["Ti", 0.5963, 0.6621, 0.4654]]}, "run_times": ["r²SCAN and HSE06 on the channel's crystal in our DFT code (4 atoms): 11 s on 16 vCPUs (Intel Xeon).", "melt, quench and vibrations of the glass with PET-MAD, 6 runs (108 atoms): 1,828 to 1,943 s each on 4 vCPUs (AMD EPYC).", "r²SCAN relaxation of the glass in our DFT code, 6 runs (108 atoms): 170 to 753 s each on 16 vCPUs (AMD EPYC, Intel Xeon).", "levels of the glass in our DFT code, once with HSE06 and twice with dielectric-dependent PBE0, 6 runs (108 atoms): 351 to 775 s each on 16 vCPUs (AMD EPYC, Intel Xeon).", "melt and quench of the insulator on the channel with PET-MAD, 10 runs (290 atoms): 640 to 1,522 s each on 16 vCPUs (AMD EPYC, Intel Xeon).", "r²SCAN relaxation of the stack in our DFT code, 10 runs (380 atoms): 439 to 1,402 s each on 16 vCPUs (Intel Xeon)."]}